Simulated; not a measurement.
{"formula": "K2GeSe3", "space_group": "P-1", "property": "point defect", "of": {"defect": "Al on Ge's site"}, "method": {"name": "HSE06 supercell at one k-point, with the atoms held where r²SCAN+rVV10 left them after a search in PBEsol, and corrected for its size", "program": "VASP 6.6.1, with our DFT code for the band gap and the permittivities, and pydefect 0.10.1 for the correction", "known_error": "Only two deep acceptors' levels were checked, which were 0.06 and 0.13 eV deeper than measured; it binds localised holes less deeply than our study in r²SCAN, by up to 2 eV in the widest gaps."}, "notes": ["Charges from +1 to −1 were calculated, in a supercell of 48 atoms whose images lie 11.6 Å apart. There, at one mean-value k-point, away from Γ, VASP relaxed twelve defect structures with PBEsol, and then, with r²SCAN+rVV10, the best at each charge that the defect held. A relaxation stops, often at its first step in the second functional, once it is predicted to gain under 4 meV more in the first or 8 meV in the second, and that gain is counted. One that runs out of steps may have up to 50 meV left. The size correction (after Kumagai and Oba) uses a static permittivity of 6.7 to 8.1 by axis.", "This Al has no valence electron left to give once the defect's charge is −1, so at +1 the further holes are on the host's atoms. Only the nearest neighbours are listed, so longer bonds may be left out.", "The remaining notes are on the crystal's structure and ground state.", "The gap in r²SCAN+rVV10 is typically 20 to 30% too narrow, by our tests."], "caution": "Some of these results are doubtful; see the notes after them.", "structure": {"cell": {"a": 6.811, "b": 7.371, "c": 8.497, "alpha": 74.47, "beta": 72.64, "gamma": 66.77}, "sites": [["K", "2i", 0.1004, 0.2023, 0.1176], ["K", "2i", 0.3563, 0.5368, 0.3146], ["Ge", "2i", 0.3594, 0.0596, 0.6872], ["Se", "2i", 0.1564, 0.3874, 0.716], ["Se", "2i", 0.2761, 0.9552, 0.4705], ["Se", "2i", 0.3708, 0.8132, 0.921]], "relaxed_in": "r²SCAN+rVV10", "starting_structure": "a calculated one from the Materials Project"}, "values": {"host_band_gap_eV": 2.67, "stable_charges": [1, 0, -1], "further_charges_may_be_stable": true, "transition_levels": [{"charges": "+1/0", "above_valence_band_eV": 0.64, "below_conduction_band_eV": 2.02}, {"charges": "0/-1", "above_valence_band_eV": 0.69, "below_conduction_band_eV": 1.97}]}, "ground_state": {"method": "r²SCAN+rVV10", "program": "our DFT code", "energy_above_hull_meV_per_atom": 0, "magnetic_order": "none"}, "notes_on_the_results": {"notes": ["VASP then ran HSE06 on three of the defect's structures and on the perfect cell, with the atoms held. Those are the states that were stable in r²SCAN or might become so, and the hybrid hasn't tested any other charge. The valence-band top is the perfect cell's highest level, moved by r²SCAN's step from its k-point to the true top, and the gap of 2.7 eV is HSE06's by our DFT code.", "As the Fermi level rises through the gap, the defect's charge goes from +1 to 0, then −1. (+1/0) lies 0.64 eV above the valence-band top and 2.02 eV below the conduction-band bottom. (0/−1) lies 0.69 eV above the valence-band top and 1.97 eV below the conduction-band bottom.", "Counting from the valence-band top, the study from r²SCAN+rVV10's energies, in the same gap, has (0/−1) at 1.22 eV. That study's energy at a charge of 0 isn't plain r²SCAN's, whose self-interaction tends to spread a carrier. The trapped hole's energy is taken from its orbital, as calculated in the same structure without that carrier.", "At a charge of −1, it has 4 Se at 2.32 to 2.50 Å, where Ge had 4 Se at 2.30 to 2.46 Å. At a charge of 0, with one unpaired electron and 90% of the atoms' spin on two Se, it has 4 Se at 2.33 to 2.40 Å, where Ge had 4 Se at 2.30 to 2.46 Å. At a charge of +1, it has 4 Se at 2.31 to 2.37 Å, where Ge had 4 Se at 2.30 to 2.46 Å, and lies 0.5 Å off the site, and 2 Se atoms have moved 0.8 to 0.9 Å off their sites, and two Se have formed a bond of 2.48 Å.", "With self-interaction taken out, the study in r²SCAN traps a hole 1.22 eV from the valence-band top, at a charge of 0. Methods can differ by half an eV or more on such a carrier, even on one structure.", "No starting structure put a second hole into the first one's distortion, so a state with two may lie lower than any here, which would deepen its level or add one.", "The charge 0 is stable by only 0.02 eV, which is within this method's error, so it may not be stable at all. In the study in r²SCAN, the last hole at a charge of +1 is bound hardly more deeply, if at all, than one that traps itself in the perfect crystal, which gains 0.38 eV with its self-interaction avoided. So it may belong or pass to the host, and that charge may not be stable. HSE06 often makes so wide a gap too narrow, by a few tenths of an eV or, in the widest, by over 2 eV, so levels may lie further from one edge or both than is given, and one just inside the true gap may be missed."]}, "run_times": {"this_property": ["Our DFT code, r²SCAN single point, 2 runs (12 atoms): 11 s (36 k-points) and 33 s (120 k-points) on 4 vCPUs (Intel Xeon 6975P-C).", "Our DFT code, r²SCAN single point with band energies, 2 runs (12 atoms): 13 s (60 k-points, bands at 4 k-points) and 25 s (36 k-points, bands at 106 k-points) on 4 vCPUs.", "Our DFT code, r²SCAN single point with band energies, 2 runs (12 atoms, 36 k-points): 9 s (bands at 45 k-points) and 24 s (bands at 53 k-points) on 16 vCPUs (AMD EPYC).", "Our DFT code, HSE06 single point with band energies (12 atoms, 36 k-points, bands at 3 k-points): 1.9 min on 32 vCPUs (AMD EPYC).", "Our DFT code, r²SCAN DFPT Γ-point phonons, permittivity and Born charges with their ground state (12 atoms, 48 k-points, further k-points of its own for the field's response): 46 s on 16 vCPUs (AMD EPYC).", "pydefect, finite-size charge corrections, 22 runs: 2 to 3 s each on 4 vCPUs (AMD EPYC), summing to 51 s.", "Its runs, timed or not, include those on the perfect crystal, and the semilocal search for the defect's structures."]}}